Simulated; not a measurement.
{"formula": "CrFeAlB2", "space_group": "Amm2", "property": "optical response and colour of a metal", "method": {"name": "r²SCAN", "program": "dft", "known_error": "In our tests on 21 metals, its reflectance near 633 nm missed the measured one by 4 percentage points in the median, but by 19 to 28 in copper, TiN and AuAl₂, and in an earlier test by 38 in VN."}, "notes": ["The spectrum is that of independent particles, without local fields or spin–orbit coupling. The free electrons' damping isn't calculated, but taken as 0.1 eV. The transitions between bands are smeared by 0.1 eV, and their lifetimes, which would smooth peaks and dips, are left out.", "A reflectance is a flat surface's at normal incidence, and the colour is that of its mirror reflection in daylight. They and ε are means over polarisations. The film is free-standing and has that mean ε, and the sunlight is AM1.5G. The sphere is far smaller than the wavelength, and a value for a range is a mean over photon energy.", "These are the figures of the magnetic order that is given, and can change much with that order. The plasma energy and colour can be far off if the moments are false.", "The remaining notes are on the crystal's structure and ground state.", "r²SCAN puts the magnetic metals Cr, Fe and Co too low in energy beside many of their compounds, so one that has been made can seem unstable, most of all where that element is among its competing phases.", "r²SCAN can give a metal moments that are too large, or that the real one lacks, and can choose the wrong order."], "caution": "Some of these results are doubtful; see the notes after them.", "structure": {"cell": {"a": 2.926, "b": 2.884, "c": 10.928}, "sites": [["Cr", "2a", 0, 0, 0], ["Fe", "2a", 0, 0, 0.2969], ["Al", "2b", 0.5, 0, 0.6506], ["B", "2b", 0.5, 0, 0.4446], ["B", "2b", 0.5, 0, 0.8553]], "relaxed_in": "r²SCAN", "starting_structure": "a calculated one from the Open Quantum Materials Database"}, "values": {"unscreened_plasma_energy_of_free_electrons_eV": null, "polarisation_of_plasmon_and_onset": "none, as they are those of the mean ε", "lowest_plasmon_eV": null, "interband_onset_eV": null, "reflectance_percent": {"450 nm": 48, "550 nm": 46, "633 nm": 50, "650 nm": 51}, "permittivity_at_633_nm": {"ε1": 7.6, "ε2": 20}, "interband_ε2": {"0.5 eV": 37, "0.75 eV": 27, "1 eV": 19, "1.25 eV": 20, "1.5 eV": 24, "2 eV": 19, "3 eV": 13, "5 eV": 13}, "colour_CIELAB": {"L*": 74, "a*": 1, "b*": 0, "C*": 1}, "sunlight_absorbed_by_an_opaque_piece_percent": 51, "daylight_through_a_10_nm_film_percent": 24, "width_of_hyperbolic_range_eV": 0.0, "absorption_of_a_small_sphere_in_water_um2_per_um3": {"400 to 700 nm": 12, "700 to 1350 nm": 3.6}, "mean_interband_ε2_from_800_to_2500_nm": 24}, "ground_state": {"method": "r²SCAN", "program": "dft", "energy_above_hull_meV_per_atom": 16, "magnetic_order": "ferrimagnetic"}, "notes_on_the_results": {"notes": ["In this method it is a semimetal, whose few free carriers depend on how the Fermi level is smeared. Their plasma energy comes out about 1.4 eV, which is too rough to count as a value, and the plasmon gets none either.", "Up to 8 eV, the mean ε₂ of the transitions between bands has local peaks of 37 at 0.5 eV, 25 at 1.4 eV and 13 at 5.8 eV. It is already over 1 at 0.3 eV, the lowest energy that is looked at, so no onset is given.", "At 633 nm, depending on the polarisation, it reflects 50% along a, 48% along b and 51% along c, a contrast of 3 points.", "The absorption of a small sphere of it in water has no strong, clear peak between 0.5 and 5 eV, but rises to 30 μm² per μm³ by 5 eV. The sphere's plasmon needs ε₁ near −3.5 and a small ε₂.", "From 5.80 eV to 6.34 eV, ε₁ is negative for one polarisation and positive for another, and that is the widest of several such stretches. But to count as hyperbolic it has to be larger in size than ε₂ in both, and no such range is 0.05 eV wide. Within that stretch it comes nearest at 6.01 eV, where ε is 2.0 + 13i along a, 0.99 + 12i along b and −1.8 + 12i along c."]}, "run_times": {"this_property": ["r²SCAN single point with independent-particle optics (5 atoms, 2,160 k-points, 1,080-point k-mesh for the optics, 48 bands, k·p interpolation between the k-points, spin-polarised): 98 s on 4 vCPUs (AMD EPYC)."]}}